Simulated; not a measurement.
{"formula": "SnF2", "space_group": "C2/c", "property": "Mössbauer parameters", "of": {"nucleus": "119Sn"}, "method": {"name": "r²SCAN", "program": "dft", "known_error": "In our tests its isomer shifts missed 27 measured ones by 0.12 mm/s on average, and its splittings were typically a quarter off, and too large for tin(II)."}, "notes": ["The parameters are for atoms at rest. Velocities are for the γ ray of 23.87 keV. The splitting has the sign of eQVzz, for the excited level's tabulated quadrupole moment Q of −132 mb (Stone, IAEA, INDC(NDS)-0833, 2021). A site's number counts its element's sites in the structure's order.", "The isomer shift is against CaSnO₃ or SnO₂, from the density at the nucleus by a straight line that is fitted to the measured shifts of 27 sites. How well it ranks similar crystals hasn't been tested.", "Spin–orbit coupling is left out, which can move the gradients at and beside Sn. In our tests it moved some heavy elements' by next to nothing, and Bi's in Bi₂Se₃ by over half.", "The remaining notes are on the crystal's structure and ground state.", "The gap of a halide in r²SCAN is typically 25 to 35% too narrow, by our tests."], "values": {"sites": {"Sn1": {"isomer_shift_mm_per_s": 3.55, "quadrupole_splitting_mm_per_s": 1.91, "Vzz_1e21_V_per_m2": -23.0, "asymmetry": 0.05, "Vzz_axis": "towards a neighbouring F"}, "Sn2": {"isomer_shift_mm_per_s": 3.5, "quadrupole_splitting_mm_per_s": 1.84, "Vzz_1e21_V_per_m2": -22.2, "asymmetry": 0.17, "Vzz_axis": "at 43° to its shortest bond (to F)"}}, "mean_isomer_shift_mm_per_s": 3.52}, "structure": {"cell": {"a": 13.313, "b": 4.889, "c": 13.771, "beta": 109.55}, "sites": [["Sn", "8f", 0.1178, 0.0292, 0.1859], ["Sn", "8f", 0.1273, 0.489, 0.9415], ["F", "8f", 0.0278, 0.3172, 0.5814], ["F", "8f", 0.1144, 0.2147, 0.8196], ["F", "8f", 0.1784, 0.1588, 0.0424], ["F", "8f", 0.2376, 0.2447, 0.6932]], "relaxed_in": "r²SCAN", "starting_structure": "a measured one from the Crystallography Open Database"}, "ground_state": {"method": "r²SCAN", "program": "dft", "energy_above_hull_meV_per_atom": 0, "magnetic_order": "none"}, "notes_on_the_results": {"notes": ["By Löwdin's projections, Sn1's valence shell holds 1.75 s and 1.13 p electrons, of which the p orbital along the axis of Vzz holds 0.51 electrons, and the two across it 0.31 each on average; Sn2's valence shell holds 1.76 s and 1.13 p electrons, of which the p orbital along the axis of Vzz holds 0.52 electrons, and the two across it 0.31 each on average. These counts move charge from anions to cations, so they compare only between sites with like neighbours, and to about 0.03 electron. In our tests such counts followed large changes of a gradient, but not always those of about 10%. In a few test crystals an s electron was worth about +3.6 mm/s of shift, and a p electron −0.4."]}, "run_times": {"this_property": ["r²SCAN single point with electric field gradients (24 atoms, 120 k-points): 10 s on 16 vCPUs (AMD EPYC).", "r²SCAN single point (24 atoms, 120 k-points): 10 s on 16 vCPUs (AMD EPYC).", "Together these used 5.3 vCPU-minutes."]}}